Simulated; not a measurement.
{"formula": "Cu14GeSi", "space_group": "Amm2", "property": "plasma frequency and Fermi velocity", "method": {"name": "r²SCAN", "program": "The DFT code and BoltzTraP2 26.3.1", "known_error": "In our tests on 28 metals, its plasma frequencies missed the measured ones by 13% in the median and were mostly too high, most of all in the magnets Fe and FeSn, at 1.7 and 2.6 times the measured."}, "notes": ["The sums over the Fermi surface are at 300 K, without spin–orbit coupling. The plasma frequency is Drude's, unscreened. All electrons are taken to have one mean free path λ, which isn't calculated. Correlations that make electrons heavier are left out."], "caution": "Some of these results are doubtful; see the notes after them.", "structure": {"cell": {"a": 8.237, "b": 5.201, "c": 8.787}, "sites": [["Cu", "2a", 0, 0, -0.0001], ["Cu", "2a", 0, 0, 0.5], ["Cu", "4c", 0.2451, 0, 0.1697], ["Cu", "4c", 0.2501, 0, 0.6709], ["Cu", "4d", 0, 0.2486, 0.75], ["Cu", "4e", 0.5, 0.2492, 0.0864], ["Cu", "8f", 0.249, 0.2471, 0.9203], ["Ge", "2b", 0.5, 0, 0.3359], ["Si", "2b", 0.5, 0, 0.8363]], "relaxed_in": "r²SCAN", "starting_structure": "a calculated one from the Alexandria database"}, "values": {"plasma_frequency_eV": 6.34, "rms_fermi_velocity_1e5_m_per_s": 7.9, "resistivity_times_mean_free_path_1e-16_ohm_m2": 10.3, "lowest_plasma_frequency_eV": 5.75, "highest_plasma_frequency_eV": 6.74, "resistivity_times_mean_free_path_along_best_axis_1e-16_ohm_m2": 9.3, "resistivity_times_mean_free_path_along_worst_axis_1e-16_ohm_m2": 11.8}, "ground_state": {"method": "r²SCAN", "program": "dft", "energy_above_hull_meV_per_atom": 52, "magnetic_order": "none"}, "notes_on_the_results": {"notes": ["The plasma frequency is 6.74 eV along a, 6.48 along b and 5.75 along c, with a root mean square of 6.34. On their own k-mesh, these sums have 0.29 states per eV and atom at the Fermi level.", "The resistivity times λ is 9.30 × 10⁻¹⁶ Ω m² along b, 9.99 along a and 11.8 along c, with a harmonic mean of 10.3.", "A check of the slopes at some points suggests that the interpolation makes the plasma frequency about 3% too high."]}, "run_times": {"this_property": ["r²SCAN single point with band energies, 36 runs (16 atoms, 256 k-points): from 31 s (bands at 78 k-points) to 2.6 min (bands at 552 k-points) on 16 vCPUs, summing to 64 min.", "BoltzTraP2, band interpolation and Boltzmann transport, 4 runs (16 atoms, 6 bands): from 9 s (78 irreducible k-points) to 23 s (1,248 irreducible k-points) on 4 vCPUs (Intel Xeon), summing to 61 s.", "BoltzTraP2, band interpolation and Boltzmann transport, 2 runs (16 atoms, 6 bands): 46 s (3,376 irreducible k-points) and 6.1 min (9,933 irreducible k-points) on 32 vCPUs.", "Together these used 21 vCPU-hours."]}}